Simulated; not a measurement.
{"series": "Exchange of Et in MEt2 with H2O, in the gas", "what_changes": "the central atom, M", "about": "These values are gathered from the members' own records, and the series may have further members that aren't given here. A pair of members is compared in the methods that have both. The methods disagree on it if two put it in opposite orders, each by more than any stated margin, and it's otherwise too close to tell if one is within that margin. Signs are counted likewise. A percentage is null where the mean size is within the margin. Agreement between methods doesn't show that they're right.", "quantities": [{"quantity": "the reaction's enthalpy at 298 K, in kJ/mol", "methods_and_checks": ["Single points, in Gaussian bases, on PBE0-D3(BJ) structures, with shared vibrational and spin–orbit terms. CCSD(T) is in a triple-zeta basis, with MP2's correction to quadruple zeta. A member may never have been made. The check that follows covers only the members that are marked as within it. On 30 measured exchange enthalpies (nearly all the mean, per ligand, of replacing all of a centre's halides, methyls or hydrides with HF or water), ωB97M-V is off by a mean of 5 kJ/mol (11%), and passes the marks that were set beforehand."], "members": [{"member": "MgEt2", "ωB97M-V": -153.6, "PBE0-D3(BJ)": -147.0, "r²SCAN-D4": -158.9, "ωB97M(2)": -153.5, "CCSD(T)": -156.8}, {"member": "ZnEt2", "ωB97M-V": -75.8, "PBE0-D3(BJ)": -72.8, "r²SCAN-D4": -81.2, "ωB97M(2)": -77.7, "CCSD(T)": -71.9}, {"member": "SeEt2", "ωB97M-V": 56.3, "PBE0-D3(BJ)": 60.4, "r²SCAN-D4": 53.9, "ωB97M(2)": 57.8, "CCSD(T)": 65.4}, {"member": "TeEt2", "ωB97M-V": 20.1, "PBE0-D3(BJ)": 25.7, "r²SCAN-D4": 16.5, "ωB97M(2)": 21.5, "CCSD(T)": 28.5}], "agreement": {"margin": 4.0, "all methods": {"on_each_member's_sign": {"agree": 4, "disagree": 0}, "on_each_pair's_order": {"agree": 6, "disagree": 0}}, "PBE0-D3(BJ) against ωB97M-V": {"on_each_member's_sign": {"agree": 4, "disagree": 0}, "on_each_pair's_order": {"agree": 6, "disagree": 0}, "mean_difference": 4.82, "mean_absolute_difference_as_percent_of_the_mean_size": 6.3, "mean_absolute_difference_in_changes_between_members_as_percent_of_their_mean_size": 1.7}, "r²SCAN-D4 against ωB97M-V": {"on_each_member's_sign": {"agree": 4, "disagree": 0}, "on_each_pair's_order": {"agree": 6, "disagree": 0}, "mean_difference": -4.18, "mean_absolute_difference_as_percent_of_the_mean_size": 5.5, "mean_absolute_difference_in_changes_between_members_as_percent_of_their_mean_size": 1.5}, "ωB97M(2) against ωB97M-V": {"on_each_member's_sign": {"agree": 4, "disagree": 0}, "on_each_pair's_order": {"agree": 6, "disagree": 0}, "mean_difference": 0.275, "mean_absolute_difference_as_percent_of_the_mean_size": 1.6, "mean_absolute_difference_in_changes_between_members_as_percent_of_their_mean_size": 1.6}, "CCSD(T) against ωB97M-V": {"on_each_member's_sign": {"agree": 4, "disagree": 0}, "on_each_pair's_order": {"agree": 6, "disagree": 0}, "mean_difference": 4.55, "mean_absolute_difference_as_percent_of_the_mean_size": 8.0, "mean_absolute_difference_in_changes_between_members_as_percent_of_their_mean_size": 5.7}}}, {"quantity": "the saddle point's enthalpy over the separate reactants at 298 K, in kJ/mol", "methods_and_checks": ["Single points, in Gaussian bases, on PBE0-D3(BJ) structures, with shared vibrational and spin–orbit terms. CCSD(T) is in a triple-zeta basis, with MP2's correction to quadruple zeta. A member may never have been made. The check that follows covers only the members that are marked as within it. A check on 9 measured activation energies (of β-hydride elimination from alkyls of B, Al and Ga, and of the decay of SiH4, Si2H6 and GeH4) missed its marks, as only 5 gave a saddle in PBE0. With ωB97M-V added for such saddles, 9 of the same cases give one, and ωB97M-V is off by a mean of 10 kJ/mol (6.3%), and most on Si2H6, whose saddle lies under its products. Its changes between like molecules are 83% off, and too few are clear for a verdict. Any complex of the two reactants isn't calculated here. Where a Lewis acid meets a base such as NH3 or H2O, the barrier from their complex can be higher by 100 kJ/mol or more."], "members": [{"member": "MgEt2", "note": "The saddle lies below the separate reactants, which first bind to each other.", "ωB97M-V": -36.0, "PBE0-D3(BJ)": -45.0, "r²SCAN-D4": -55.5, "ωB97M(2)": -32.5, "CCSD(T)": -36.3}, {"member": "ZnEt2", "ωB97M-V": 74.2, "PBE0-D3(BJ)": 65.6, "r²SCAN-D4": 57.5, "ωB97M(2)": 77.1, "CCSD(T)": 73.3}, {"member": "SeEt2", "ωB97M-V": 356.0, "PBE0-D3(BJ)": 338.7, "r²SCAN-D4": 319.5, "ωB97M(2)": 360.1, "CCSD(T)": 363.0}, {"member": "TeEt2", "ωB97M-V": 262.1, "PBE0-D3(BJ)": 248.4, "r²SCAN-D4": 234.1, "ωB97M(2)": 267.5, "CCSD(T)": 270.6}], "agreement": {"margin": 4.0, "all methods": {"on_each_member's_sign": {"agree": 4, "disagree": 0}, "on_each_pair's_order": {"agree": 6, "disagree": 0}}, "PBE0-D3(BJ) against ωB97M-V": {"on_each_member's_sign": {"agree": 4, "disagree": 0}, "on_each_pair's_order": {"agree": 6, "disagree": 0}, "mean_difference": -12.2, "mean_absolute_difference_as_percent_of_the_mean_size": 6.7, "mean_absolute_difference_in_changes_between_members_as_percent_of_their_mean_size": 2.3}, "r²SCAN-D4 against ωB97M-V": {"on_each_member's_sign": {"agree": 4, "disagree": 0}, "on_each_pair's_order": {"agree": 6, "disagree": 0}, "mean_difference": -25.2, "mean_absolute_difference_as_percent_of_the_mean_size": 13.8, "mean_absolute_difference_in_changes_between_members_as_percent_of_their_mean_size": 5.0}, "ωB97M(2) against ωB97M-V": {"on_each_member's_sign": {"agree": 4, "disagree": 0}, "on_each_pair's_order": {"agree": 6, "disagree": 0}, "mean_difference": 3.97, "mean_absolute_difference_as_percent_of_the_mean_size": 2.2, "mean_absolute_difference_in_changes_between_members_as_percent_of_their_mean_size": 0.6}, "CCSD(T) against ωB97M-V": {"on_each_member's_sign": {"agree": 4, "disagree": 0}, "on_each_pair's_order": {"agree": 6, "disagree": 0}, "mean_difference": 3.57, "mean_absolute_difference_as_percent_of_the_mean_size": 2.3, "mean_absolute_difference_in_changes_between_members_as_percent_of_their_mean_size": 2.6}}}]}